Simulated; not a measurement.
{"formula": "TlSb3S5", "space_group": "P2_1/c", "property": "electric field gradients and quadrupole couplings", "method": {"name": "r²SCAN+rVV10", "program": "dft", "known_error": "In our tests on 74 crystals, 83 quadrupole couplings of various elements lay typically 10% from the measured ones, and within 25% four times in five, though small ones can be far off."}, "notes": ["The gradients are for atoms at rest. Vzz is the tensor's principal value of largest size. A coupling is the size of eQVzz/h, for the isotope's tabulated quadrupole moment Q (Stone, IAEA, INDC(NDS)-0833, 2021). A site's number counts its element's sites in the structure's order.", "Spin–orbit coupling is left out, which can move the gradients at and beside Tl and Sb. In our tests it moved some heavy elements' by next to nothing, and Bi's in Bi₂Se₃ by over half.", "We haven't compared a gradient at Tl with measurement, so the known error doesn't cover it.", "The remaining notes are on the crystal's structure and ground state.", "The gap in r²SCAN+rVV10 is typically 20 to 30% too narrow, by our tests."], "caution": "Some of these results are doubtful; see the notes after them.", "structure": {"cell": {"a": 7.247, "b": 15.568, "c": 8.985, "beta": 113.73}, "sites": [["Tl", "4e", 0.0096, 0.231, 0.0373], ["Sb", "4e", -0.0018, 0.0062, 0.2817], ["Sb", "4e", 0.4742, 0.5957, 0.1098], ["Sb", "4e", 0.4962, 0.1311, 0.9321], ["S", "4e", 0.2221, 0.0615, 0.6071], ["S", "4e", 0.2181, 0.6264, 0.8348], ["S", "4e", 0.2496, 0.053, 0.0041], ["S", "4e", 0.2943, 0.661, 0.2609], ["S", "4e", 0.3149, 0.2288, 0.3891]], "relaxed_in": "r²SCAN+rVV10", "starting_structure": "a measured one from the Crystallography Open Database"}, "values": {"sites": {"Tl": {"Vzz_1e21_V_per_m2": 8.87, "asymmetry": 0.52}, "Sb1": {"Vzz_1e21_V_per_m2": -24.5, "asymmetry": 0.31, "Vzz_axis": "at 27° to its shortest bond (to S)", "isotope": "121Sb", "quadrupole_coupling_size_MHz": 321, "highest_NQR_line_MHz": 94.6}, "Sb2": {"Vzz_1e21_V_per_m2": -24.1, "asymmetry": 0.42, "Vzz_axis": "at 46° to its shortest bond (to S)", "isotope": "121Sb", "quadrupole_coupling_size_MHz": 317, "highest_NQR_line_MHz": 92.0}, "Sb3": {"Vzz_1e21_V_per_m2": -22.4, "asymmetry": 0.39, "Vzz_axis": "at 38° to its shortest bond (to S)", "isotope": "121Sb", "quadrupole_coupling_size_MHz": 294, "highest_NQR_line_MHz": 85.7}, "S1": {"Vzz_1e21_V_per_m2": 9.27, "asymmetry": 0.93, "isotope": "33S", "quadrupole_coupling_size_MHz": 15.6, "highest_NQR_line_MHz": 8.83}, "S2": {"Vzz_1e21_V_per_m2": -12.8, "asymmetry": 0.62, "isotope": "33S", "quadrupole_coupling_size_MHz": 21.4, "highest_NQR_line_MHz": 11.4}, "S3": {"Vzz_1e21_V_per_m2": -10.3, "asymmetry": 0.99, "isotope": "33S", "quadrupole_coupling_size_MHz": 17.3, "highest_NQR_line_MHz": 9.97}, "S4": {"Vzz_1e21_V_per_m2": -11.7, "asymmetry": 0.88, "isotope": "33S", "quadrupole_coupling_size_MHz": 19.7, "highest_NQR_line_MHz": 11.0}, "S5": {"Vzz_1e21_V_per_m2": -10.8, "asymmetry": 0.91, "isotope": "33S", "quadrupole_coupling_size_MHz": 18.2, "highest_NQR_line_MHz": 10.3}}}, "ground_state": {"method": "r²SCAN+rVV10", "program": "dft", "energy_above_hull_meV_per_atom": 0, "magnetic_order": "none"}, "notes_on_the_results": {"notes": ["By Löwdin's projections, Sb1's p orbital along the axis of Vzz holds 0.93 electrons, and the two across it 0.75 each on average; Sb2's p orbital along the axis of Vzz holds 0.97 electrons, and the two across it 0.74 each on average; Sb3's p orbital along the axis of Vzz holds 0.92 electrons, and the two across it 0.73 each on average. These counts move charge from anions to cations, so they compare only between sites with like neighbours, and to about 0.03 electron. In our tests such counts followed large changes of a gradient, but not always those of about 10%.", "Where the asymmetry is near 1, Vzz's sign and axis say little."]}, "run_times": {"this_property": ["r²SCAN+rVV10 single point with electric field gradients (36 atoms, 48 k-points): 35 s on 16 vCPUs (AMD EPYC).", "r²SCAN+rVV10 single point (36 atoms, 48 k-points): 50 s on 16 vCPUs (AMD EPYC).", "Together these used 23 vCPU-minutes."]}}